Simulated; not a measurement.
{"film": "Al3Sc", "face": "Al₃Sc(111)", "precursor": "Sc(N(CH3)2)3", "co_reactants": ["AlI3", "H2"], "about": "A calculated cycle of thermal atomic layer deposition (ALD), in growth on one face of the film itself, so it says nothing of nucleation on another material. Its values are calculated, and use a measurement only where they say so. The precursor and the process may never have been tried, and volatility wasn't calculated. * marks an adsorbed species, (g) a gas and (s) a solid. Formulas show which atoms are joined, and no multiple bonds.", "caveat": "In rev-vdW-DF2's tests of this slab with Cl, CO and an adatom, a finer k-mesh than the energies' moved an energy of adsorption by up to 0.03 eV (2.3%), a wider cell (where the site was the same) by 0.04 eV (2.8%), and more held layers by 0.11 eV (7.6%), where the percentages are of those energies' mean size.", "series": ["Thermal ALD on Al₃Sc(111) with AlI3 and then H2, in which the metal's precursor changes", "Thermal ALD on Al₃Sc(111) from Sc(N(CH3)2)3, in which the co-reactant changes", "Thermal ALD from Sc(N(CH3)2)3 and AlI3 and then H2, in which the film or its face changes"], "conditions": "Sc(N(CH3)2)3 at 10 Pa for 2 s, then AlI3 at 100 Pa for 10 s, then H2 at 100 Pa for 10 s, each followed by 5 s in vacuum. Single Sc(N(CH3)2)3 units are in equilibrium with larger molecules, which are taken to land as such units with no barrier. Single AlI3 units are in equilibrium with larger molecules, which are taken to land as such units with no barrier.", "method": {"slab": "The slab was cut from the crystal at rev-vdW-DF2's lattice (a = 4.094 Å), and is 7.3 Å thick, with its lowest 50% of atoms held and Al and Sc outermost. In rev-vdW-DF2 it had the lowest surface energy of 9 endings of 5 low-index faces that aren't polar, each in its smallest cell, at chemical potentials midway between those of the film's equilibria with its two neighbouring solids.", "dft": "Plane-wave PAW DFT in our DFT code. Each adsorbed fragment and each step was calculated alone on a slab about 11 to 14 Å wide. Learned potentials proposed poses and paths, and rev-vdW-DF2 gave the structures and the adsorbates' harmonic vibrations. r²SCAN+rVV10, optB88-vdW and RPBE are single points on those. optB88-vdW is close kin to rev-vdW-DF2, so their agreement shows little. RPBE has no dispersion, and can leave a molecule unbound on those structures, which acts as a false barrier to its landing, so its kinetics means little for bulky precursors.", "network": "The steps were listed by rule: the loss of each ligand, the scissions of small fragments, chosen transfers of H and of ligands, and the ways to volatile products. A step outside that list may be faster. A metal complex or silane that any of our cycles doses is taken only in the pose in which it lands, even where a step makes it on the face. Some have a form that is lower by 0.2 to about 2 eV, so such a step can be far too slow. A larger ligand breaks down only by the one or two routes that a rough search with the learned potential PET-MAD found easiest, and takes H in one order. That choice matters: for one Ru precursor, adding other cycles' carbon fragments cut the growth 7 to 600 times, and the precursor's own deposition thousands of times. The co-reactant by itself runs on all this cycle's steps, which depend on the precursor's ligands, so its own deposit, and whether growth counts as self-limited, can differ greatly between cycles on one face.", "rates": "Harmonic transition-state theory, on the adsorbates' own modes less a saddle's lowest, with those under 50 cm⁻¹ raised to that, and ideal gases with their full entropy. There's no tunnelling, and equivalent paths count once. Diffusion and a molecule's landing in its adsorbed state are assumed to have no barrier. An atom joins or leaves a solid, with no barrier, as a bare adatom. On a flat face a lone one usually lies well above the solid, so the last ligand may leave more easily at a real step or island. A metal atom can also do so with one of the face's O, as at a kink, and in a further run with one halogen. Either can give etching, which may or may not be real. Where DFT's layers of a compound film's own elements, or of Al or Zn, gather into islands, atoms also pass straight between those and the solids, which can speed etching as well as growth, though a step's values are a lone adatom's. Other atoms first have to leave theirs.", "simulation": "Our own mean-field rate equations, with 15 sites a nm² and nothing fitted to measurements, ran from the clean face for up to 100 cycles. Residues can go on building up for thousands, so even a growth that isn't marked as still changing may later fall, or stop. By-products never return, one with a metal, Si or B but no C or H leaves no faster than its vapour pressure in that functional allows (where it isn't also a reactant, and the calculated solids and 100 Pa of O2 can make it up; RPBE's is often many powers of ten above the others', and can give false etching), and the face keeps its structure. In a cycle, residues stay on top and block the face, and a solid that their chemical potentials favour is only noted. The precursor was also run by itself, on the steps that all its cycles on this face share, and once more with its metal's carbides, nitrides, oxides and phosphides free to grow and one atomic layer of the film within reach. Any carbon of its own can also become graphite, with no barrier, in a third such run, and in no other. In those three its own O, and its N except on a nitride, are crowded as its other fragments are. No other solid has a surface of its own, so the model can miss the growth of an oxide that ends a real window. The cycles ended sooner only where they repeated exactly, or were very slow to integrate. Any others are marked as still changing if their deposit varied by over 5% plus 0.005 atoms a nm² in the last 30, unless they swing. A swing's mean can depend on the time steps. The metal and each calculated compound of the film's two elements can grow, with no barrier to nucleation or to mixing, though a bare metal atom reaches a compound only through its pure solid, and one atomic layer of the earlier film can react in each cycle, or in the whole of a reactant's run by itself. Many windows rest on that depth. Bare foreign adatoms that are under 1e-20 a site name no solid, unless the face also holds islands of them, or bare carbon chains.", "crowding": "A fragment's binding weakens as in DFT's layers of it, or of one with the same two or more atoms other than H, and steeply beyond the densest, which a small cell can make too sharp for a large ligand. Any other, and NH3, is raised by the layer's spreading pressure times its van der Waals footprint, and if it's volatile by at most its binding. Any attraction in DFT's layers is left out, unless single atoms gather into islands. A gas with a calculated vapour pressure counts as volatile above 1e-4 Pa, a sharp switch that can itself start or stop the growth. Only this cycle's own layers lend their curves, so another cycle on this face may crowd the same fragment differently. A molecule that may lie on top of the layer takes almost no room, so one that evaporates slowly can pile up past a layer. A metal complex's saddle is raised as its reactants are, and any other by the mean of its two sides. There are no hydrogen bonds between unlike species, so NH3 and H2O are hindered too much. In 5678 of our rev-vdW-DF2 calculations of a fragment or a saddle in a layer of another, made after this rule was chosen, the mean rise was 0.52 eV, and 0.80 eV by this rule, whose mean error was 0.50 eV (77% of the rises' mean size). 40% of those layers were of O, CO, Cl or F, and 75% on pure metals. A full layer can jam, since a step's products need their whole size in it, which can give a false lack of growth. Growth can be very sensitive to those sizes: making one residue 7% smaller cut one cycle's a hundredfold, and giving fragments that differ only in H their own sizes, in place of one, moved some onsets by over 200 K, in several functionals alike. The model also assumes that H crowds only H, that bare metal atoms crowd only each other, that a co-reactant's own O, N, halogen, Si, B, Al or Zn species crowd only each other (but for O beside a halide or oxide precursor), and that all the rest crowd each other. In DFT's layers those groups do crowd each other. The assumption stands in for a real layer's defects and for reactions on top of it, so the groups' amounts can add up to more than a real face holds. One further run has a single group. Where a layer was calculated in two cells, and its lone fragment binds more strongly in the wider one than in the narrower, that gain is left out, as is any smaller repulsion."}, "checks_against_measurements": ["This model missed our pass mark against published processes (70% of each outcome right, and temperatures within 50 K, better than guessing their median and 75% in order). So did an earlier version, whose cases guided its changes. It ran at its own doses, on flat faces, and is fitted to no case, but wasn't built blind to any. Growth counted, self-limited or not, at any temperature that the paper tried, unless one foreign solid stayed favoured. The figures are rev-vdW-DF2's. Its new cases are too few for a pass. Of 6 processes that grew the metal, it grew it in 3, but all of those are just old cases with one more dose. In 6 that grew an oxide or a nitride, it grew no metal, but nothing else either. For 7 precursors, its temperatures of decomposition were a mean 219 K from the published ones (42% of the absolute temperature; +162 K with its sign), or 120 K (23%; +40 K) if their carbon can become graphite, against 85 K for guessing their median. Many of the published ones are only upper bounds, and one is disputed. On the old cases, which are no test of the changes, it grew the metal in 19 of the 24 that did (RPBE in 4, and rev-vdW-DF2 in 2 if every adsorbate crowds every other), and wrongly in 3 of the 11 that didn't. It was off by 78 K (16%; +58 K) in 18 lowest reported temperatures of growth, against 47 K for guessing, and by 267 K (50%; +255 K) in 8 of decomposition, or 126 K (24%; +37 K) with graphite, against 86 K. Temperatures outside 50 to 650 °C count as those ends, and without graphite 9 of the 15 precursors didn't decompose below 650 °C. Most of the processes that grew the metal burn the ligands of Ru, Rh or Ir, and none confirms the model's growth from a chloride, or of a silicide or an aluminide.", "Against the tabulated enthalpies of 26 whole reactions of 12 precursors (halides, carbonyls and RuO₄), for each molecule of precursor, the mean absolute error was 1.57 eV (47% of the mean size) in rev-vdW-DF2, 1.59 (47%) in r²SCAN+rVV10, 1.94 (57%) in optB88-vdW and 1.76 (52%) in RPBE. Every one was too far uphill in every method, so the methods' spread doesn't show this error. VASP repeated three of them in all but RPBE, and was a further 0.05 to 0.36 eV uphill (2% to 13% of the error). In rev-vdW-DF2, 93 differences between them of over 0.3 eV (5.1 on average) were 15% off, and 95% had the right sign. So rev-vdW-DF2 missed our pass mark (0.5 eV and 15%). For 3 that burn two precursors' ligands, the mean absolute error was 5.53 eV (8.9% of the mean size) in rev-vdW-DF2, 4.46 (7.1%) in r²SCAN+rVV10, 5.67 (9.1%) in optB88-vdW and 4.88 (7.8%) in RPBE. So rev-vdW-DF2 missed our pass mark (the same).", "Against 15 barriers of small molecules on Ru, Rh, Ir and NiAl, derived from measurements (three are those of functionals that match molecular beams, one of them RPBE), the mean absolute error was 0.41 eV (46% of the mean size) in rev-vdW-DF2, 0.50 (55%) in r²SCAN+rVV10, 0.35 (39%) in optB88-vdW and 0.16 (18%) in RPBE. On average rev-vdW-DF2 put the 7 from the gas 0.56 eV (77%) too low, the 5 splittings on the surface 0.29 eV (31%) too low and the 3 recombinations 0.28 eV (22%) too high. In rev-vdW-DF2, 29 differences between them of over 0.2 eV (0.87 on average) were 58% off, and 86% had the right sign. So rev-vdW-DF2 missed our pass mark (0.2 eV and 25%, with differences under 50% off and 85% right in sign). RPBE met it. Trends between faces are barely tested. No measured case had a halogen, a precursor or a large ligand, or was on Mo or a silicide.", "Against 9 binding energies of H, O and small molecules on Ru, Rh and Ir, derived from measurements, the mean absolute error was 0.33 eV (29% of the mean size) in rev-vdW-DF2, 0.49 (43%) in r²SCAN+rVV10, 0.33 (29%) in optB88-vdW and 0.29 (25%) in RPBE. In rev-vdW-DF2, all of them were too strong. RPBE's error is mostly that of NH₃ and two alkanes, which it binds too weakly or not at all. In rev-vdW-DF2, 7 differences between them of over 0.2 eV (0.61 on average) were 25% off, and 100% had the right sign. So rev-vdW-DF2 missed our pass mark (0.2 eV and 25%, with differences under 50% off and 85% right in sign). Trends between faces are barely tested. No measured case had a halogen, a precursor or a large ligand, or was on Mo or a compound."], "this_network": {"fragments": 67, "steps": {"with a saddle": 101, "with no saddle on their lowest proposed path": 2, "with an estimated top": 1, "dropped, since a fragment of theirs falls apart by itself": 1}, "layers": 15}, "how_steps_are_given": "Each functional's list is the reaction energy and the barrier (electronic, in eV), and log10 of the rate constant per second at 200, 300 and 400 °C. All are for the bare face, and count from reactants that lie apart, so crowding changes them. A rate is the constant times each reactant's coverage, and a landing's is for one site at its dose's pressure. The bonds and the prefactor are rev-vdW-DF2's, and the prefactor goes with the electronic barrier at 300 °C. The lists of fastest steps rank only scissions, chosen transfers and desorption, and not additions or most other reverse steps, which may be faster.", "cycle": {"simulation": "rev-vdW-DF2's at 400 °C", "outcome": "etching; a dose converts or removes nearly all of the main solid within reach, so the amounts may depend on that assumed depth", "route": "A closed route for one unit of film, which doesn't run at any useful rate. It's pieced together from the commonest steps in any of that simulation's cycles, with a preference for taking up a co-reactant and for ordinary by-products.", "net": {"reaction": "Sc(N(CH3)2)3(g) + 3/2 [AlI3]2(g) + 3 H2(g) → Al3Sc(s) + 3 CH3NCH2(g) + 9 HI(g)", "electronic energy, and free energy at 200, 300 and 400 °C with each gas at 1 bar, in eV": {"rev-vdW-DF2": [12.28, 7.07, 6.15, 5.23], "r²SCAN+rVV10": [13.19, 7.98, 7.06, 6.14], "optB88-vdW": [13.08, 7.86, 6.94, 6.02], "RPBE": [11.26, 6.05, 5.12, 4.2]}, "agreement": "The functionals agree on the sign at 300 °C, where they differ by up to 1.94 eV, or 31% of its mean size.", "by_other_methods": {"about": "Enthalpy at 298 K, partly from measurement. The gases and the solid's free atoms are in each method, in Gaussians, with rev-vdW-DF2's vibrations. The atoms condense by their elements' measured enthalpies of sublimation (CRC Handbook, 2000), and a compound forms from its elements in rev-vdW-DF2. It has no spin–orbit coupling, whose lowering of a heavy atom would put deposition further downhill. No rate or simulation uses it. Against the tabulated enthalpies of 12 reductions of gaseous halides and oxides by H₂, the mean absolute error was 0.46 eV (20% of the mean size) in ωB97M-V, 0.55 (23%) in ωB97M(2) and 0.35 (15%) in CCSD(T). So ωB97M-V missed our pass mark (0.5 eV and 15%). On the 26 reactions by which the slabs' methods were checked, the mean absolute error was 0.72 eV (21% of the mean size) in ωB97M-V, 0.85 (25%) in ωB97M(2) and 0.32 (9.4%) in CCSD(T). On the 3 that burn ligands, the mean absolute error was 1.68 eV (2.7% of the mean size) in ωB97M-V, 1.68 (2.7%) in ωB97M(2) and 0.32 (2.1%) in CCSD(T) (on the 1 that gave a value). No scored case had Rh or Ir.", "enthalpy_at_25_°C_eV": {"CCSD(T)": 12.41, "ωB97M-V": 12.08, "ωB97M(2)": 12.36}}}, "doses": [{"dose": "Sc(N(CH3)2)3", "sum": "2 Al3Sc(s) + Sc(N(CH3)2)3(g) → 3 ScAl2(s) + 3 CH3NCH2(g) + 3/2 H2(g)", "steps": [{"step": "Sc(N(CH3)2)3(g) → Sc(N(CH3)2)3*", "rev-vdW-DF2": [-2.76, 0.0, -2.1, 0.1, 1.5], "r²SCAN+rVV10": [-2.94, 0.0, -3.2, -0.9, 0.7], "optB88-vdW": [-2.93, 0.0, -3.0, -0.7, 0.9], "RPBE": [-0.75, 0.0, 3.2, 2.7, 1.9]}, {"step": "Sc(N(CH3)2)3* → Sc(CH3NCH2)(N(CH3)2)2* + H*", "rev-vdW-DF2": [-0.02, 0.75, 6.7, 7.8, 8.6], "r²SCAN+rVV10": [-0.12, 0.79, 6.2, 7.4, 8.3], "optB88-vdW": [0.06, 0.81, 6.0, 7.3, 8.1], "RPBE": [0.18, 0.91, 5.0, 6.4, 7.4], "bonds_at_the_saddle": "C–H 1.75 Å", "log10_prefactor": 14.4}, {"step": "Sc(CH3NCH2)(N(CH3)2)2* → Sc(N(CH3)2)2* + CH3NCH2*", "rev-vdW-DF2": [-0.26, 0.42, 8.5, 9.3, 9.9], "r²SCAN+rVV10": [-0.31, 0.44, 8.3, 9.1, 9.7], "optB88-vdW": [-0.23, 0.44, 8.4, 9.2, 9.8], "RPBE": [-0.18, 0.24, 10.4, 10.9, 11.2], "bonds_at_the_saddle": "Sc–N 3.30 Å", "log10_prefactor": 13.0}, {"step": "Sc(N(CH3)2)2* → Sc(CH3NCH2)(N(CH3)2)* + H*", "rev-vdW-DF2": [-0.03, 0.82, 5.8, 7.1, 8.0], "r²SCAN+rVV10": [-0.05, 0.89, 5.1, 6.5, 7.5], "optB88-vdW": [-0.02, 0.86, 5.4, 6.7, 7.7], "RPBE": [0.16, 0.94, 4.5, 6.0, 7.1], "bonds_at_the_saddle": "C–H 1.78 Å", "log10_prefactor": 14.3}, {"step": "Sc(CH3NCH2)(N(CH3)2)* → Sc(N(CH3)2)* + CH3NCH2*", "rev-vdW-DF2": [0.2, 1.0, 1.9, 3.8, 5.1], "r²SCAN+rVV10": [0.15, 1.1, 0.8, 2.9, 4.3], "optB88-vdW": [0.24, 1.0, 1.9, 3.8, 5.1], "RPBE": [0.24, 1.03, 1.6, 3.6, 4.9], "bonds_at_the_saddle": "Sc–C 2.81 Å", "log10_prefactor": 12.6}, {"step": "Sc(N(CH3)2)* → Sc(CH3NCH2)* + H*", "rev-vdW-DF2": [0.01, 0.9, 4.7, 6.2, 7.2], "r²SCAN+rVV10": [0.04, 1.02, 3.5, 5.2, 6.4], "optB88-vdW": [0.01, 0.91, 4.6, 6.1, 7.1], "RPBE": [0.17, 0.99, 3.8, 5.4, 6.6], "bonds_at_the_saddle": "C–H 1.86 Å", "log10_prefactor": 14.1}, {"step": "Sc(CH3NCH2)* → Sc* + CH3NCH2*", "rev-vdW-DF2": [0.44, 0.98, 2.2, 4.0, 5.3], "r²SCAN+rVV10": [0.44, 1.04, 1.6, 3.5, 4.8], "optB88-vdW": [0.45, 0.96, 2.4, 4.2, 5.4], "RPBE": [0.53, 1.08, 1.2, 3.1, 4.5], "bonds_at_the_saddle": "Sc–N 2.21 Å", "log10_prefactor": 12.6}, {"step": "CH3NCH2* → CH3NCH2(g)", "times": "3", "rev-vdW-DF2": [2.03, 2.03, -3.4, 0.2, 2.8], "r²SCAN+rVV10": [2.21, 2.21, -5.3, -1.3, 1.4], "optB88-vdW": [2.06, 2.06, -3.7, 0.0, 2.6], "RPBE": [1.06, 1.06, 6.9, 8.8, 10.0], "log10_prefactor": 18.1}, {"step": "2 H* → H2*", "times": "3/2", "note": "Its top is the highest of several saddles.", "rev-vdW-DF2": [0.59, 1.05, 2.3, 4.3, 5.6], "r²SCAN+rVV10": [0.71, 1.14, 1.3, 3.5, 4.9], "optB88-vdW": [0.6, 1.1, 1.8, 3.8, 5.2], "RPBE": [0.52, 1.03, 2.5, 4.4, 5.8], "bonds_at_the_saddle": "H–H 1.01 Å", "log10_prefactor": 13.5}, {"step": "H2* → H2(g)", "times": "3/2", "rev-vdW-DF2": [0.28, 0.28, 11.8, 12.1, 12.3], "r²SCAN+rVV10": [0.3, 0.3, 11.5, 11.9, 12.2], "optB88-vdW": [0.27, 0.27, 11.9, 12.2, 12.4], "RPBE": [0.09, 0.09, 13.0, 13.1, 13.1], "log10_prefactor": 14.6}, {"step": "Sc* → Sc(s)", "reaction_energy_eV": {"rev-vdW-DF2": -0.43, "r²SCAN+rVV10": -0.4, "optB88-vdW": -0.45, "RPBE": -0.41}}, {"step": "Al3Sc(s) → ScAl2(s) + Al*", "times": "2", "reaction_energy_eV": {"rev-vdW-DF2": 0.48, "r²SCAN+rVV10": 0.39, "optB88-vdW": 0.41, "RPBE": 0.42}}, {"step": "1/2 Sc(s) + Al* → 1/2 ScAl2(s)", "times": "2", "reaction_energy_eV": {"rev-vdW-DF2": -0.8, "r²SCAN+rVV10": -0.86, "optB88-vdW": -0.74, "RPBE": -0.82}}]}, {"dose": "AlI3", "sum": "3 ScAl2(s) + 3/2 [AlI3]2(g) → 3 Al3Sc(s) + 9 I*", "steps": [{"step": "[AlI3]2(g) → 2 AlI3*", "times": "3/2", "rev-vdW-DF2": [-4.04, 0.0, 3.1, 1.4, 0.2], "r²SCAN+rVV10": [-3.93, 0.0, 4.0, 2.5, 1.1], "optB88-vdW": [-4.05, 0.0, 3.4, 1.7, 0.4], "RPBE": [-1.91, 0.0, -0.9, -1.9, -2.6]}, {"step": "AlI3* → AlI2* + I*", "times": "3", "rev-vdW-DF2": [-0.07, 0.19, 10.4, 10.7, 11.0], "r²SCAN+rVV10": [-0.09, 0.18, 10.4, 10.8, 11.0], "optB88-vdW": [-0.05, 0.2, 10.3, 10.6, 10.9], "RPBE": [-0.08, 0.14, 10.9, 11.1, 11.3], "bonds_at_the_saddle": "Al–I 3.14 Å", "log10_prefactor": 12.4}, {"step": "AlI2* → AlI* + I*", "times": "3", "rev-vdW-DF2": [-0.18, 0.08, 11.6, 11.7, 11.8], "r²SCAN+rVV10": [-0.33, 0.04, 12.0, 12.1, 12.1], "optB88-vdW": [-0.16, 0.09, 11.5, 11.7, 11.8], "RPBE": [-0.38, 0.0, 13.0, 13.0, 12.9], "bonds_at_the_saddle": "Al–I 3.06 Å", "log10_prefactor": 12.4}, {"step": "AlI* → Al* + I*", "times": "3", "rev-vdW-DF2": [-0.26, 0.03, 12.3, 12.3, 12.3], "r²SCAN+rVV10": [-0.19, 0.21, 10.3, 10.7, 11.0], "optB88-vdW": [-0.24, 0.02, 12.4, 12.4, 12.4], "RPBE": [0.08, 0.33, 9.0, 9.6, 10.0], "bonds_at_the_saddle": "Al–I 3.23 Å", "log10_prefactor": 12.5}, {"step": "ScAl2(s) + Al* → Al3Sc(s)", "times": "3", "reaction_energy_eV": {"rev-vdW-DF2": -0.48, "r²SCAN+rVV10": -0.39, "optB88-vdW": -0.41, "RPBE": -0.42}}]}, {"dose": "H2", "sum": "9/2 H2(g) + 9 I* → 9 HI(g)", "steps": [{"step": "H2(g) → H2*", "times": "9/2", "rev-vdW-DF2": [-0.28, 0.0, 5.8, 5.7, 5.7], "r²SCAN+rVV10": [-0.3, 0.0, 5.8, 5.7, 5.7], "optB88-vdW": [-0.27, 0.0, 5.8, 5.7, 5.7], "RPBE": [-0.09, 0.0, 4.9, 5.0, 5.1]}, {"step": "H2* → 2 H*", "times": "9/2", "note": "Its top is the highest of several saddles.", "rev-vdW-DF2": [-0.59, 0.46, 8.2, 8.9, 9.3], "r²SCAN+rVV10": [-0.71, 0.43, 8.6, 9.2, 9.6], "optB88-vdW": [-0.6, 0.5, 7.8, 8.5, 9.1], "RPBE": [-0.52, 0.52, 7.7, 8.4, 8.9], "bonds_at_the_saddle": "H–H 1.01 Å", "log10_prefactor": 12.9}, {"step": "H* + I* → HI*", "times": "9", "rev-vdW-DF2": [1.83, 1.94, -6.6, -3.0, -0.5], "r²SCAN+rVV10": [1.99, 2.08, -8.1, -4.2, -1.5], "optB88-vdW": [1.85, 1.96, -6.9, -3.2, -0.6], "RPBE": [1.68, 1.77, -4.9, -1.6, 0.8], "bonds_at_the_saddle": "I–H 1.65 Å", "log10_prefactor": 14.0}, {"step": "HI* → HI(g)", "times": "9", "rev-vdW-DF2": [0.53, 0.53, 9.3, 10.1, 10.7], "r²SCAN+rVV10": [0.53, 0.53, 9.4, 10.2, 10.8], "optB88-vdW": [0.56, 0.56, 9.0, 9.9, 10.5], "RPBE": [0.1, 0.1, 13.0, 13.1, 13.1], "log10_prefactor": 14.8}]}]}, "competing_reactions": {"fastest_steps_of_each_reactant_and_ligand": {"Sc(N(CH3)2)3*": [{"step": "Sc(N(CH3)2)3* → Sc(CH3NCH2)(N(CH3)2)2* + H*", "values": "as above"}, {"step": "Sc(N(CH3)2)3* → Sc(N(CH3)2)2* + N(CH3)2*", "rev-vdW-DF2": [0.18, 0.74, 6.0, 7.3, 8.3], "r²SCAN+rVV10": [0.12, 0.74, 6.0, 7.3, 8.3], "optB88-vdW": [0.27, 0.82, 5.2, 6.6, 7.7], "RPBE": [0.24, 0.48, 8.8, 9.6, 10.2], "bonds_at_the_saddle": "Sc–N 3.93 Å", "log10_prefactor": 13.8}, {"step": "Sc(N(CH3)2)3* + H* → Sc(N(CH3)2)2* + HN(CH3)2*", "note": "Its top is the highest of several saddles.", "rev-vdW-DF2": [0.24, 1.01, 3.2, 5.1, 6.4], "r²SCAN+rVV10": [0.19, 1.06, 2.7, 4.6, 6.0], "optB88-vdW": [0.39, 1.1, 2.2, 4.3, 5.7], "RPBE": [0.05, 0.94, 4.0, 5.7, 7.0], "bonds_at_the_saddle": "Sc–N 2.13 Å, N–H 1.54 Å", "log10_prefactor": 14.0}, {"step": "Sc(N(CH3)2)3* → Sc(N(CH3)2)3(g)", "rev-vdW-DF2": [2.76, 2.76, -8.5, -3.6, -0.1], "r²SCAN+rVV10": [2.94, 2.94, -10.4, -5.2, -1.5], "optB88-vdW": [2.93, 2.93, -10.4, -5.1, -1.4], "RPBE": [0.75, 0.75, 12.9, 13.1, 13.1], "log10_prefactor": 20.7}], "AlI3*": [{"step": "AlI3* → AlI2* + I*", "values": "as above"}, {"step": "AlI3* → AlI3(g)", "rev-vdW-DF2": [2.52, 2.52, -9.4, -4.9, -1.7], "r²SCAN+rVV10": [2.53, 2.53, -9.5, -5.0, -1.8], "optB88-vdW": [2.54, 2.54, -9.6, -5.0, -1.9], "RPBE": [1.27, 1.27, 4.0, 6.1, 7.6], "log10_prefactor": 17.3}], "H2*": [{"step": "H2* → H2(g)", "values": "as above"}, {"step": "H2* → 2 H*", "values": "as above"}], "N(CH3)2*": [{"step": "N(CH3)2* → CH3NCH2* + H*", "rev-vdW-DF2": [-0.46, 0.77, 6.2, 7.4, 8.2], "r²SCAN+rVV10": [-0.55, 0.83, 5.5, 6.8, 7.7], "optB88-vdW": [-0.45, 0.81, 5.7, 7.0, 7.8], "RPBE": [-0.24, 0.92, 4.6, 6.0, 7.0], "bonds_at_the_saddle": "C–H 1.75 Å", "log10_prefactor": 14.1}]}, "the_precursor_alone": {"about": "One dose and purge of the precursor on the clean face at 400 °C, in rev-vdW-DF2's simulation.", "gases_given_off_less_taken_up_per_nm2": {"H2(g)": 14, "[Sc(N(CH3)2)3]2(g)": -0.7, "Sc(N(CH3)2)3(g)": -0.15, "C2H4(g)": 0.054, "C2H2(g)": 0.029, "HCN(g)": 0.025, "CH3NCH2(g)": 0.014}, "left_on_each_nm2": {"N*": 4.6, "C2*": 4.2, "C*": 0.7, "Al*": 0.072}, "one_of_its_routes": "4 Al3Sc(s) + [Sc(N(CH3)2)3]2(g) → 6 ScAl2(s) + 18 H2(g) + 6 C2* + 6 N*", "steps": [{"step": "[Sc(N(CH3)2)3]2(g) → 2 Sc(N(CH3)2)3*", "rev-vdW-DF2": [-3.09, 0.0, 3.6, 3.6, 3.6], "r²SCAN+rVV10": [-3.24, 0.0, 3.6, 3.6, 3.6], "optB88-vdW": [-3.27, 0.0, 3.6, 3.6, 3.6], "RPBE": [-0.07, 0.0, -6.4, -7.7, -9.3]}, {"step": "Sc(N(CH3)2)3* → Sc(CH3NCH2)(N(CH3)2)2* + H*", "times": "2", "values": "as above"}, {"step": "Sc(CH3NCH2)(N(CH3)2)2* → Sc(N(CH3)2)2* + CH3NCH2*", "times": "2", "values": "as above"}, {"step": "Sc(N(CH3)2)2* → Sc(CH3NCH2)(N(CH3)2)* + H*", "times": "2", "values": "as above"}, {"step": "Sc(CH3NCH2)(N(CH3)2)* → Sc(N(CH3)2)* + CH3NCH2*", "times": "2", "values": "as above"}, {"step": "Sc(N(CH3)2)* → Sc(CH3NCH2)* + H*", "times": "2", "values": "as above"}, {"step": "Sc(CH3NCH2)* → Sc* + CH3NCH2*", "times": "2", "values": "as above"}, {"step": "CH3NCH2* → CH3NCH* + H*", "times": "6", "rev-vdW-DF2": [0.09, 0.61, 7.7, 8.7, 9.3], "r²SCAN+rVV10": [0.1, 0.67, 7.1, 8.2, 8.9], "optB88-vdW": [0.07, 0.63, 7.5, 8.5, 9.2], "RPBE": [0.13, 0.65, 7.3, 8.3, 9.0], "bonds_at_the_saddle": "C–H 1.62 Å", "log10_prefactor": 14.1}, {"step": "CH3NCH* → CH3N* + CH*", "times": "6", "rev-vdW-DF2": [-0.6, 0.8, 5.4, 6.7, 7.7], "r²SCAN+rVV10": [-0.79, 0.77, 5.6, 6.9, 7.9], "optB88-vdW": [-0.72, 0.73, 6.0, 7.3, 8.2], "RPBE": [-0.42, 0.94, 3.8, 5.5, 6.6], "bonds_at_the_saddle": "C–N 2.02 Å", "log10_prefactor": 13.7}, {"step": "CH3N* → CH2N* + H*", "times": "6", "rev-vdW-DF2": [0.66, 0.95, 4.4, 5.9, 7.0], "r²SCAN+rVV10": [0.74, 1.02, 3.7, 5.3, 6.4], "optB88-vdW": [0.65, 0.98, 4.1, 5.6, 6.7], "RPBE": [0.72, 1.02, 3.6, 5.3, 6.4], "bonds_at_the_saddle": "C–H 1.79 Å", "log10_prefactor": 14.2}, {"step": "CH2N* → HCN* + H*", "times": "6", "rev-vdW-DF2": [0.25, 1.0, 3.6, 5.1, 6.3], "r²SCAN+rVV10": [0.11, 1.0, 3.5, 5.1, 6.2], "optB88-vdW": [0.2, 1.02, 3.3, 4.9, 6.1], "RPBE": [0.44, 1.08, 2.7, 4.5, 5.7], "bonds_at_the_saddle": "C–H 1.59 Å", "log10_prefactor": 13.9}, {"step": "HCN* → CH* + N*", "times": "6", "rev-vdW-DF2": [-0.53, 0.59, 7.3, 8.4, 9.1], "r²SCAN+rVV10": [-0.58, 0.62, 7.1, 8.2, 9.0], "optB88-vdW": [-0.65, 0.53, 8.0, 9.0, 9.6], "RPBE": [-0.47, 0.72, 6.0, 7.3, 8.2], "bonds_at_the_saddle": "C–N 2.14 Å", "log10_prefactor": 13.6}, {"step": "2 CH* → C2H2*", "times": "6", "rev-vdW-DF2": [-0.45, 0.61, 6.1, 7.3, 8.1], "r²SCAN+rVV10": [-0.24, 0.81, 3.9, 5.5, 6.5], "optB88-vdW": [-0.34, 0.67, 5.4, 6.7, 7.6], "RPBE": [-0.64, 0.54, 6.8, 7.9, 8.6], "bonds_at_the_saddle": "C–C 2.39 Å", "log10_prefactor": 12.6}, {"step": "C2H2* → CHC* + H*", "times": "6", "rev-vdW-DF2": [0.38, 1.45, -0.4, 2.0, 3.7], "r²SCAN+rVV10": [0.25, 1.52, -1.2, 1.4, 3.2], "optB88-vdW": [0.35, 1.47, -0.7, 1.8, 3.5], "RPBE": [0.59, 1.52, -1.3, 1.3, 3.1], "bonds_at_the_saddle": "C–H 1.57 Å", "log10_prefactor": 14.7}, {"step": "CHC* → C2* + H*", "times": "6", "rev-vdW-DF2": [-0.21, 0.88, 5.0, 6.4, 7.5], "r²SCAN+rVV10": [-0.19, 1.01, 3.7, 5.4, 6.5], "optB88-vdW": [-0.26, 0.89, 4.9, 6.4, 7.4], "RPBE": [-0.07, 0.99, 3.9, 5.5, 6.7], "bonds_at_the_saddle": "C–H 1.58 Å", "log10_prefactor": 14.2}, {"step": "2 H* → H2*", "times": "18", "values": "as above"}, {"step": "H2* → H2(g)", "times": "18", "values": "as above"}, {"step": "Sc* → Sc(s)", "times": "2", "values": "as above"}, {"step": "Al3Sc(s) → ScAl2(s) + Al*", "times": "4", "values": "as above"}, {"step": "1/2 Sc(s) + Al* → 1/2 ScAl2(s)", "times": "4", "values": "as above"}]}, "by_thermodynamics": {"about": "Each reactant's most favourable overall reaction by itself or with the film, whatever its rate, among the calculated solids and this network's gases, by rev-vdW-DF2's free energy at 300 °C.", "Sc(N(CH3)2)3": {"reaction": "16/3 Al3Sc(s) + [Sc(N(CH3)2)3]2(g) → 4 Al4C3(s) + 4/3 ScH2(s) + 6 ScN(s) + 50/3 H2(g)", "electronic energy, and free energy at 200, 300 and 400 °C with each gas at 1 bar, in eV": {"rev-vdW-DF2": [-13.16, -24.7, -26.25, -27.86], "r²SCAN+rVV10": [-14.55, -26.09, -27.64, -29.25], "optB88-vdW": [-15.9, -27.44, -28.99, -30.6], "RPBE": [-5.97, -17.51, -19.07, -20.67]}, "agreement": "The functionals agree on the sign at 300 °C, where they differ by up to 9.92 eV, or 39% of its mean size."}, "AlI3": {"reaction": "Al3Sc(s) + AlI3(g) → ScI3(s) + 4 Al(s)", "electronic energy, and free energy at 200, 300 and 400 °C with each gas at 1 bar, in eV": {"rev-vdW-DF2": [-1.68, -0.82, -0.65, -0.49], "r²SCAN+rVV10": [-2.0, -1.14, -0.98, -0.82], "optB88-vdW": [-1.82, -0.96, -0.79, -0.63], "RPBE": [-0.49, 0.37, 0.53, 0.69]}, "agreement": "The functionals disagree on the sign at 300 °C, where they differ by up to 1.51 eV, or 205% of its mean size."}, "H2": "none"}, "decomposition_in_the_gas": {"method": "Single points in Gaussian bases in our DFT code, on PBE0-D3(BJ) structures, for the single steps that a search with the learned potential OrbMol-v2 found likeliest. Saddles have transition-state theory's rates, and bonds that break without one a ceiling, from rejoining at every collision. The rates are for 10 Pa of the vapour in 100 Pa of N2, and are forward ones alone, so less is lost where the products rejoin. Surfaces, chains and routes of several steps aren't counted, and can be far faster. Against 5 measured rates of silanes' and aluminium alkyls' eliminations at high pressure, the rates were off by a mean factor of 18.1 in ωB97M-V, 19.8 in PBE0-D3(BJ) and 86.0 in r²SCAN-D4. As free-energy barriers, in ωB97M-V, 8 differences between them of over 0.2 eV (0.68 on average) were 29% off, and 100% had the right sign. So ωB97M-V missed our pass mark (tenfold, with differences under 50% off and 85% right in sign). No transition metal's rate was checked, nor the slowing at low pressure. These rates aren't in the simulation.", "Sc(N(CH3)2)3": {"fastest_at_400_°C": "Sc(N(CH3)2)3 → ScH(N(CH3)2)2 + CH3NCH2", "doubts": ["These are the rates of the route through single Sc(N(CH3)2)3 alone, and neither the vapour's rate nor a ceiling on it: at 300 °C it's mostly oligomers, which may decompose far faster by themselves."], "log10 of the calculated channels' forward rate per second at 200, 300 and 400 °C": {"ωB97M-V": [-8.9, -2.8, 1.4], "PBE0-D3(BJ)": [-10.2, -3.9, 0.6], "r²SCAN-D4": [-9.3, -3.1, 1.2], "ωB97M(2)": [-10.0, -3.7, 0.7], "CCSD(T)": [-9.9, -3.6, 0.8]}, "notes_on_the_results": {"doubts": ["The splitting of Sc2(N(CH3)2)6 isn't counted as decomposition. In ωB97M-V, under 0.1% of the formula units in 10 Pa are single Sc(N(CH3)2)3 at 100 °C, and under 0.1% at 400 °C. The total lacks their reactions with each other, and the oligomers' own channels."]}}, "AlI3": {"fastest_at_400_°C": "AlI3 → AlI2 + I", "log10 of a ceiling on the calculated channels' forward rate per second at 200, 300 and 400 °C": {"ωB97M-V": [-21.0, -15.3, -11.3], "PBE0-D3(BJ)": [-20.9, -15.2, -11.2], "r²SCAN-D4": [-20.4, -14.8, -10.9], "ωB97M(2)": [-22.0, -16.1, -12.0], "CCSD(T)": [-21.9, -16.1, -12.0]}, "notes_on_the_results": {"doubts": ["The splitting of Al2I6 isn't counted as decomposition. In ωB97M-V, 14.1% of the formula units in 10 Pa are single AlI3 at 100 °C, and 100% at 400 °C. The total lacks their reactions with each other, and the oligomers' own channels."]}}, "H2": {"fastest_at_400_°C": "H2 → 2 H", "log10 of a ceiling on the calculated channels' forward rate per second at 200, 300 and 400 °C": {"ωB97M-V": [-39.8, -31.6, -25.8], "PBE0-D3(BJ)": [-38.0, -30.1, -24.5], "r²SCAN-D4": [-39.4, -31.3, -25.6], "ωB97M(2)": [-39.8, -31.6, -25.8], "CCSD(T)": [-40.2, -31.9, -26.1]}}}}, "simulated_growth": {"about": "Simulated every 25 °C. Growth is the metal's atoms a nm² in the last cycle, and counts from 0.15. It's unlimited, as in chemical vapour deposition, if it's over 30 or if a dose of the precursor by itself still deposits over a quarter as much after 200 to 1,900 s of it, on the shared steps, which lack any traps or routes that this cycle's add. That deposit may then still be changing, by tenfold or more. What one reactant deposits otherwise is named at about that share, and etching is a net loss of the metal. Such rates assume an endless supply of gas. Self-limited growth needn't be saturated, since the cycle may clear the residues that stop a reactant by itself. A window is where growth is self-limited, the metal's share of the deposit is within 9 at.% of the film's, the precursor doesn't go on depositing with its residues, and no foreign solid is named. One is named only if it's favoured at the end of every dose (in unlimited growth, of the precursor's), among the elements and the incomplete set of compounds, nearly all binary, that were calculated. The face also has to hold over one atom a nm² of each of its foreign elements, even if only in whole ligands, so a solid may be favoured within a window too. Of several, the one that gains most for each of its atoms is named, though another may be more stable. All four functionals put every checked deposition from a halide, a carbonyl or RuO4 too far uphill, by about half of its enthalpy's mean size, so a lack of growth, or etching, may be false even where they agree.", "doubt": "Any metal from the precursor by itself grows at this compound face's rates, though it would soon cover the face, so such growth may be false. The precursor's carbon has no sink in the model's main runs, so any that stays shuts the face, and limits the growth by assumption. A lack of deposition by the precursor alone, or a window's upper end, is therefore no sign that it's stable. In the other limit, if its carbon can also become graphite with no barrier, which may be too easy, the precursor alone first goes on depositing at 550 °C in rev-vdW-DF2. Only bare C atoms and chains become graphite, so any other fragments can jam the face, and delay that by over 100 K. ScI3 leaves as fast as its vapour pressure in the model allows at 250 to 300 °C in rev-vdW-DF2; 300 to 375 °C in optB88-vdW. That rate is an upper bound, and the pressure can be several powers of ten off, so any etching, onset or end of growth there is unsure. In rev-vdW-DF2 at 325 to 400 °C a dose converts or removes nearly all of the main solid in the one layer within reach, so with a deeper reach it might go on. Near or below the simulated amounts of N*, DFT's layers rebuild the face or react, so their saturation is unsure, and a real face may go on reacting.", "rev-vdW-DF2": {"outcomes": {"50 °C": "no growth of Al3Sc, with solid AlN favoured", "75 to 250 °C": "no growth of Al3Sc, with solid ScN favoured", "275 to 300 °C": "etching, with solid ScN favoured", "325 °C": "etching, with solid AlN favoured; a dose converts or removes nearly all of the main solid within reach, so the amounts may depend on that assumed depth", "350 to 550 °C": "etching; a dose converts or removes nearly all of the main solid within reach, so the amounts may depend on that assumed depth", "575 to 650 °C": "etching, with solid C favoured; a dose converts or removes nearly all of the main solid within reach, so the amounts may depend on that assumed depth"}, "°C": [100, 150, 200, 250, 300, 350, 400], "Sc in a cycle": [0, 0, 0, -0.045, -1.3, -3.8, -3.8], "Al in a cycle": [0, 0, 0, -0.14, -4.0, -11, -11], "Sc from the precursor alone, with no sink for its carbon": [0, 0, 0, 0, 0, 0, 0], "Sc from the precursor alone, if its residues can form solids, and its carbon graphite, with no barrier": [0, 0.019, 0, 0.0078, 0, 0, 0], "still_changing_in_the_last_cycle": "150 °C", "C left in broken ligands by its first dose": [6.0, 8.7, 9.0, 9.2, 9.2, 9.1, 9.1], "at_250_°C_where_the_cycles_give_no_growth": {"left_on_each_nm2": {"N*": 14, "ScI3*": 2.2, "Al*": 0.29}}}, "r²SCAN+rVV10": {"outcomes": {"50 to 75 °C": "no growth of Al3Sc, with solid AlN favoured", "100 to 275 °C": "no growth of Al3Sc, with solid ScN favoured", "300 to 350 °C": "no growth of Al3Sc, with solid AlN favoured", "375 to 425 °C": "etching, with solid AlN favoured", "450 °C": "etching, with solid AlN favoured; a dose converts or removes nearly all of the main solid within reach, so the amounts may depend on that assumed depth", "475 to 650 °C": "etching; a dose converts or removes nearly all of the main solid within reach, so the amounts may depend on that assumed depth"}, "°C": [100, 150, 200, 250, 300, 350, 400], "Sc in a cycle": [0.0082, 0, 0, 0, 0, -0.044, -0.57], "Al in a cycle": [0, 0, 0, 0, -0.013, -0.13, -1.7], "Sc from the precursor alone, with no sink for its carbon": [0.011, 0, 0, 0, 0, 0, 0], "Sc from the precursor alone, if its residues can form solids, and its carbon graphite, with no barrier": [0.011, 0, 0.022, 0, 0.022, 0, 0], "C left in broken ligands by its first dose": [5.8, 7.6, 8.5, 8.8, 9.0, 8.9, 8.8], "at_350_°C_where_the_cycles_give_no_growth": {"left_on_each_nm2": {"N*": 14, "Al*": 5.8, "I*": 3.3, "ScI3*": 0.097}}}, "optB88-vdW": {"outcomes": {"50 to 300 °C": "no growth of Al3Sc, with solid ScN favoured", "325 °C": "etching, with solid ScN favoured", "350 °C": "etching, with solid ScN favoured; a dose converts or removes nearly all of the main solid within reach, so the amounts may depend on that assumed depth", "375 to 400 °C": "etching, with solid C favoured; a dose converts or removes nearly all of the main solid within reach, so the amounts may depend on that assumed depth", "425 to 575 °C": "etching; a dose converts or removes nearly all of the main solid within reach, so the amounts may depend on that assumed depth", "600 to 650 °C": "etching, with solid C favoured; a dose converts or removes nearly all of the main solid within reach, so the amounts may depend on that assumed depth"}, "°C": [100, 150, 200, 250, 300, 350, 400], "Sc in a cycle": [0, 0.0057, 0.0084, 0.0093, -0.037, -1.7, -3.8], "Al in a cycle": [0, 0, -0.0058, -0.012, -0.14, -5.2, -11], "Sc from the precursor alone, with no sink for its carbon": [0, 0, 0, 0, 0, 0, 0], "Sc from the precursor alone, if its residues can form solids, and its carbon graphite, with no barrier": [0, 0.017, 0, 0.014, 0, 0, 0], "where_the_film_loses_almost_only_Al,_which_can't_last": "275 °C", "C left in broken ligands by its first dose": [5.9, 8.6, 8.9, 9.2, 9.2, 9.1, 9.1], "at_300_°C_where_the_cycles_give_no_growth": {"left_on_each_nm2": {"N*": 8.4, "ScI3*": 2.2, "C2*": 2.1, "C*": 0.94}}}, "RPBE": {"outcomes": {"50 to 75 °C": "no growth of Al3Sc, with solid ScH2 favoured", "100 to 175 °C": "no growth of Al3Sc", "200 °C": "no growth of Al3Sc; the precursor by itself deposits more if its residues can form Sc2C", "225 to 250 °C": "etching; the precursor by itself deposits more if its residues can form Sc2C", "275 to 650 °C": "etching; a dose converts or removes nearly all of the main solid within reach, so the amounts may depend on that assumed depth; the precursor by itself deposits more if its residues can form Sc2C"}, "°C": [100, 150, 200, 250, 300, 350, 400], "Sc in a cycle": [-0.038, -0.015, 0, -1.3, -3.8, -3.8, -3.8], "Al in a cycle": [-0.11, -0.045, 0, -4.0, -11, -11, -11], "Sc from the precursor alone, with no sink for its carbon": [0.013, 0.019, 0.015, 0, 0.02, 0.015, 0.015], "the same if its residues can form solids": [0.013, 0.019, 0.64, 3.5, 5.1, 4.1, 3.2], "Sc from the precursor alone, if its residues can form solids, and its carbon graphite, with no barrier": [0.013, 0.019, 0.68, 3.5, 5.2, 4.1, 3.2], "still_changing_in_the_last_cycle": "50 and 200 °C", "C left in broken ligands by its first dose": [0.011, 0.042, 0.079, 0.098, 0.15, 0.13, 0.15], "at_200_°C_where_the_cycles_give_no_growth": {"left_on_each_nm2": {"I*": 1.6, "C*": 0.65, "Al*": 0.51, "N*": 0.16}, "most_limiting_step": "None was confirmed. Making Sc(CH3NCH2)(N(CH3)2)* → Sc(N(CH3)2)* + CH3NCH2* ten times faster both ways raises the growth a few cycles later from -0.0042 to 0.079, the most of 38 tried that pile up no residue, but that gain fades. Over the last 20 of 200 more cycles the mean growth is -0.047 with that haste, and -0.049 without. No other step was followed so long."}}, "rev-vdW-DF2, if every adsorbate crowds every other": {"50 °C": "no growth of Al3Sc, with solid AlN favoured", "75 to 250 °C": "no growth of Al3Sc, with solid ScN favoured", "275 to 325 °C": "etching, with solid ScN favoured", "350 to 550 °C": "etching; a dose converts or removes nearly all of the main solid within reach, so the amounts may depend on that assumed depth", "575 to 650 °C": "etching; a dose converts or removes nearly all of the main solid within reach, so the amounts may depend on that assumed depth; the precursor by itself deposits more if its residues can form Sc2C3"}, "rev-vdW-DF2, if a metal atom can join or leave the film with one halogen, as at a kink": {"50 °C": "no growth of Al3Sc, with solid AlN favoured", "75 °C": "no growth of Al3Sc, with solid ScN favoured", "100 °C": "no growth of Al3Sc, with solid AlN favoured", "125 to 250 °C": "no growth of Al3Sc, with solid ScN favoured", "275 to 300 °C": "etching, with solid ScN favoured", "325 to 550 °C": "etching; a dose converts or removes nearly all of the main solid within reach, so the amounts may depend on that assumed depth", "575 to 650 °C": "etching, with solid C favoured; a dose converts or removes nearly all of the main solid within reach, so the amounts may depend on that assumed depth"}}, "one_simulated_cycle": {"about": "Cycle 100 of rev-vdW-DF2's simulation at 400 °C, on each nm². Only the largest amounts are given.", "doses": [{"dose": "Sc(N(CH3)2)3", "gases_given_off_less_taken_up": {"AlI(g)": 0.018, "H2(g)": 0.0065}, "left_after_its_purge": {"N*": 14, "Al*": 3.5, "ScI3*": 1.2, "I*": 0.32}, "change_in_solids": {"Al3Sc(s)": -1.2, "ScAl2(s)": 0.029}}, {"dose": "AlI3", "gases_given_off_less_taken_up": {"AlI(g)": 24, "AlI3(g)": -13, "ScI3(g)": 3.8, "I2(g)": 0.73, "I(g)": 0.1}, "left_after_its_purge": {"N*": 14, "I*": 6.2}, "change_in_solids": {"Al3Sc(s)": -2.6, "ScAl2(s)": -0.029}}, {"dose": "H2", "gases_given_off_less_taken_up": {"HI(g)": 2.4, "H2(g)": -1.2}, "left_after_its_purge": {"N*": 14, "I*": 3.8}, "change_in_solids": {}}]}, "simulated_window_up_to_400_°C": {"rev-vdW-DF2": "none", "r²SCAN+rVV10": "none", "optB88-vdW": "none", "RPBE": "none", "agreement": "No functional has one.", "rev-vdW-DF2, if every adsorbate crowds every other": "none", "rev-vdW-DF2, if a metal atom can join or leave the film with one halogen, as at a kink": "none"}}